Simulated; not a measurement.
{"formula": "SrZnV(PO4)2", "space_group": "P-1", "property": "band gap and magnetic moments under pressure", "method": {"name": "r²SCAN+U (U = 1 eV on V), from cells of slightly less and more volume with the shape and atoms relaxed, at 0 K", "program": "dft", "known_error": "In our tests of r²SCAN on nine mostly stiff crystals without moments, the gap's dE/d ln V was on average 1.0 eV from the measured one and its dE/dP 7 meV per GPa, though a soft crystal's error per GPa can be many times that, and those tests say nothing of a magnet's slopes."}, "notes": ["The remaining notes are on the crystal's structure and ground state.", "In our tests on oxides, the gap in r²SCAN with a U missed measured ones by 0.5 eV on average, and was about as often too wide as too narrow.", "r²SCAN+U can choose the wrong magnetic order, or give one to a crystal that really has none."], "values": {"gap_slope_with_pressure_meV_per_GPa": 17.1, "gap_slope_with_log_volume_eV": -1.48, "least_direct_gap_slope_with_log_volume_eV": -1.63, "log_moment_slope_with_log_volume": 0.1, "hydrostatic_bulk_modulus_GPa": 86.7}, "structure": {"cell": {"a": 5.475, "b": 6.855, "c": 9.402, "alpha": 110.79, "beta": 102.19, "gamma": 97.59}, "sites": [["Sr", "2i", 0.2441, 0.2952, 0.0465], ["Zn", "2i", 0.0071, 0.1155, 0.3575], ["V", "2i", 0.3628, 0.6438, 0.4383], ["P", "2i", 0.1588, 0.4813, 0.7023], ["P", "2i", 0.3923, 0.9199, 0.2307], ["O", "2i", 0.0015, 0.2528, 0.5806], ["O", "2i", 0.0437, 0.3768, 0.2998], ["O", "2i", 0.2012, 0.9461, 0.0984], ["O", "2i", 0.2636, 0.4976, 0.8684], ["O", "2i", 0.3276, 0.6944, 0.2279], ["O", "2i", 0.3313, 0.0303, 0.7826], ["O", "2i", 0.363, 0.0821, 0.3899], ["O", "2i", 0.3764, 0.5534, 0.6376]], "relaxed_in": "r²SCAN+U (U = 1 eV on V)", "starting_structure": "a calculated one from the Materials Project"}, "ground_state": {"method": "r²SCAN+U", "program": "dft", "energy_above_hull_meV_per_atom": 25, "band_gap_eV": 2.31, "magnetic_order": "antiferromagnetic"}, "notes_on_the_results": {"notes": ["With 2% less and more volume (steps of 0.02 in ln V), and the shape and atoms relaxed, in the same magnetic order, the pressure changes by +1.83 and −1.64 GPa, which is a bulk modulus of 86.7 GPa. Each 1% of volume changes a by 0.21%, b by 0.52% and c by 0.31%, and the angles too.", "The r²SCAN+U gap changes by +28 meV when squeezed and by −31 meV when stretched, so dE/d ln V is −1.48 eV and dE/dP is 17.1 meV per GPa.", "The least direct gap changes by +31 meV when squeezed and by −34 meV when stretched, so its dE/d ln V is −1.63 eV and its dE/dP is 18.8 meV per GPa.", "The integral of the spin density's size, which is 0.23 μB per atom, changes by −0.20% when squeezed and by +0.18% when stretched, so d ln m/d ln V is 0.10."]}, "run_times": {"this_property": ["r²SCAN+U relaxation in a fixed cell, 9 runs (26 atoms, 140 k-points, spin-polarised): from 94 s (2 steps) to 3.4 min (5 steps) on 16 vCPUs (AMD EPYC), summing to 25 min.", "r²SCAN+U single point with band energies, 3 runs (26 atoms, 140 k-points, bands at 83 k-points, spin-polarised): 74 to 87 s each on 16 vCPUs (AMD EPYC), summing to 4.1 min.", "Together these used 7.7 vCPU-hours."]}}